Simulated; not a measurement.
{"material": "CaZr₀.₇₅Hf₀.₂₅O₃/Ba₀.₅Sr₀.₅Sn₀.₅Ti₀.₅O₃ on SrTiO₃(001)", "family": "junctions of perovskite oxides", "design": {"substrate": "SrTiO3", "face": "001", "first": "CaZr0.75Hf0.25O3", "second": "Ba0.5Sr0.5Sn0.5Ti0.5O3"}, "junction": "CaZr₀.₇₅Hf₀.₂₅O₃/Ba₀.₅Sr₀.₅Sn₀.₅Ti₀.₅O₃ on SrTiO₃(001)", "structure": "perovskite", "substrate": "SrTiO₃", "face": "(001)", "method": {"program": "dft", "version": "0.2.0 for most permittivities and relaxations of superlattices", "settings": "PAW at 520 eV. Each layer is relaxed in r²SCAN as a strained bulk crystal. Its band edges are those of a dielectric-dependent hybrid, which is PBE0 with its share of exact exchange set once to the inverse of the layer's electronic permittivity in r²SCAN. r²SCAN adds the shifts from a finer k-mesh and from spin–orbit coupling. The potentials at the atoms of an r²SCAN superlattice line up the two layers, whose middles are held while the interfaces relax, and the barriers are the mean of its two interfaces'."}, "check_against_measurements": {"summary": "The barrier for holes was compared with five measured junctions (Schafranek et al., 2011; Treske et al., 2015; Baniecki et al., 2017; Kim et al., 2019; Hoffmann et al., 2026), which are too few for a verdict. Two of the five are photoemission values that their authors think 0.3 and 0.4 eV too small, and two more junctions were left out since laboratories disagree. Its mean error was 0.58 eV in a value, more than the measured values' mean size of 0.34 eV, and 0.43 eV in a change between two junctions, which beats predicting no change (0.73 eV) only through one of the five. Two barriers calculated as 1.1 eV were measured as 0.16 and 0.30 eV, and one calculated as −0.54 eV as 0.15 eV. HSE06, which hadn't been chosen beforehand, did better on the same five, with 0.37 eV in a value and 0.16 eV in a change. The barrier for electrons did worse than predicting no change, with a mean error of 1.2 eV on six junctions, whose values were derived from valence offsets and gaps, or from tunnelling fits that their authors call underestimates (Kim et al., 2017 and 2019; Cho et al., 2021). Alloys and the gaps are unchecked.", "properties": {"barrier for holes": {"bar": "missed, with too few cases, an error in a change of 0.43 eV, against a bar of 0.35 and 0.73 for predicting no change, and an error in a value of 0.58 eV, against a bar of 0.17", "least_change_taken_as_resolved": "0.75 eV"}}, "failed": {"barrier for electrons": "an error in a change of 0.83 eV, against a bar of 0.13 and 0.27 for predicting no change"}}, "warnings": "An alloy is one small ordered cell, the interfaces are undoped, and the atoms don't vibrate. Whether a layer could be grown, or would relax its strain, separate or take another structure, is untested. Each bulk layer keeps a centre of inversion, so a ferroelectric is calculated unpolarised. The superlattice's free planes can polarise. In five junctions with a titanate, barring their moves in the plane changed the r²SCAN line-up by up to 0.05 eV. Relaxed in the DFT code's r²SCAN, eleven alloys' lattice constants lay from 0.1% below to 0.8% above the interpolated ones, so an alloy's strains can be out by that much. Two B cations in equal amounts are in rock-salt order, whose gap may be far from a random alloy's. The layers share an AO plane at one interface and a BO₂ plane at the other, and the barriers are the mean of the two. Those planes leave no charge even where the cations' valences differ, so any electron gas is left out.", "definitions": "The barrier for electrons is the second layer's conduction edge less the first's, and that for holes is the first's valence edge less the second's. Of the four methods, the last is the result, and the only one that the check against measurements speaks of. The substrate only sets the lattice in the plane. Strain is positive under tension, against a lattice that in an alloy is interpolated linearly between calculated ones.", "barriers_from_the_first_layer_into_the_second_eV": {"r²SCAN": {"electrons": -1.081, "holes": 0.134}, "HSE06": {"electrons": -0.917, "holes": 0.158}, "dielectric-dependent hybrid": {"electrons": -1.0, "holes": 0.037}, "that hybrid with spin–orbit coupling": {"electrons": -0.997, "holes": 0.05}}, "calculated_alignment": "between straddling and staggered, as one barrier is under 0.1 eV", "layers": [{"material": "CaZr₀.₇₅Hf₀.₂₅O₃", "is_an_ordered_model_of_an_alloy": true, "strains_along_the_cell_vectors_in_the_plane_percent": [-2.47, -2.47], "principal_strains_in_the_plane_percent": [-2.47, -2.47], "strain_along_the_growth_percent": 1.66, "mean_bonds_A": {"Zr–O": 2.081, "Hf–O": 2.068}, "mean_B_O_B_angles_degrees": {"in the plane": 143.6, "across the plane": 147.2}, "electronic_permittivity_r2scan": 4.23, "share_of_exact_exchange": 0.236, "orbitals_of_the_edges_r2scan": {"valence": {"O 2p": 0.984, "Zr 4p": 0.006}, "conduction": {"O 2p": 0.039, "Zr 4d": 0.812, "Hf 5d": 0.148}}, "gap_eV": {"r²SCAN": 4.6, "HSE06": 5.704, "dielectric-dependent hybrid": 6.32, "that hybrid with spin–orbit coupling": 6.301}, "structure_before_relaxing_A": {"symbols": ["O", "O", "O", "O", "O", "O", "O", "O", "O", "O", "O", "O", "Zr", "Zr", "Zr", "Hf", "Ca", "Ca", "Ca", "Ca"], "cell": [[5.524, 0.0, 0.0], [0.0, 5.524, 0.0], [0.0, 0.0, 8.131193]], "positions": [[1.2429, 1.5191, -0.203283], [4.0049, 1.2429, 0.203283], [1.5191, 4.2811, -0.203283], [4.2811, 4.0049, 0.203283], [0.276196, 0.0, 2.032798], [2.485804, 2.762, 2.032798], [1.2429, 1.5191, 4.268879], [4.0049, 1.2429, 3.862314], [1.5191, 4.2811, 4.268879], [4.2811, 4.0049, 3.862314], [-0.276196, 0.0, 6.098395], [3.038196, 2.762, 6.098395], [0.0, 0.0, 0.0], [2.762, 2.762, 0.0], [0.0, 0.0, 4.065596], [2.762, 2.762, 4.065596], [2.762, 0.0, 2.032798], [0.0, 2.762, 2.032798], [2.762, 0.0, 6.098395], [0.0, 2.762, 6.098395]]}, "structure_after_relaxing_A": {"symbols": ["O", "O", "O", "O", "O", "O", "O", "O", "O", "O", "O", "O", "Zr", "Zr", "Zr", "Hf", "Ca", "Ca", "Ca", "Ca"], "cell": [[5.524, 0.0, 0.0], [-0.0, 5.524, 0.0], [0.002825, 0.005196, 8.142881]], "positions": [[1.059058, 1.707817, 7.681045], [3.817776, 1.060296, 0.460065], [1.709049, 4.4689, 7.682816], [4.467767, 3.821379, 0.461836], [0.566209, 0.209997, 2.036358], [2.201524, 2.968084, 2.047336], [1.073123, 1.699539, 4.525642], [3.822647, 1.075353, 3.618253], [1.704178, 4.453843, 4.524628], [4.453702, 3.829657, 3.617239], [4.960616, -0.204801, 6.106523], [3.325302, 2.561112, 6.095545], [0.0, 0.0, 0.0], [2.762, 2.762, -0.0], [0.001413, 0.002598, 4.071441], [2.763413, 2.764598, 4.071441], [2.82276, -0.26161, 2.044445], [-0.058836, 2.50205, 2.043509], [2.704065, 0.266806, 6.098436], [0.061661, 3.027146, 6.099372]]}}, {"material": "Ba₀.₅Sr₀.₅Sn₀.₅Ti₀.₅O₃", "is_an_ordered_model_of_an_alloy": true, "strains_along_the_cell_vectors_in_the_plane_percent": [-2.81, -2.81], "principal_strains_in_the_plane_percent": [-2.81, -2.81], "strain_along_the_growth_percent": 2.4, "mean_bonds_A": {"Sn–O": 2.039, "Ti–O": 1.95}, "mean_B_O_B_angles_degrees": {"in the plane": 168.6, "across the plane": 180.0}, "electronic_permittivity_r2scan": 4.66, "share_of_exact_exchange": 0.215, "orbitals_of_the_edges_r2scan": {"valence": {"O 2p": 0.981, "Ti 3d": 0.009}, "conduction": {"O 2p": 0.112, "Ti 3d": 0.843, "Ba 5s": 0.005, "Ba 6s": 0.039}}, "gap_eV": {"r²SCAN": 3.653, "HSE06": 4.944, "dielectric-dependent hybrid": 5.357, "that hybrid with spin–orbit coupling": 5.354}, "structure_before_relaxing_A": {"symbols": ["O", "O", "O", "O", "O", "O", "O", "O", "O", "O", "O", "O", "Sn", "Ti", "Ti", "Sn", "Ba", "Sr", "Ba", "Sr"], "cell": [[5.524, 0.0, 0.0], [0.0, 5.524, 0.0], [0.0, 0.0, 8.177909]], "positions": [[1.2429, 1.5191, -0.204432], [4.0049, 1.2429, 0.204432], [1.5191, 4.2811, -0.204432], [4.2811, 4.0049, 0.204432], [0.276221, 0.0, 2.044477], [2.485779, 2.762, 2.044477], [1.2429, 1.5191, 4.293387], [4.0049, 1.2429, 3.884522], [1.5191, 4.2811, 4.293387], [4.2811, 4.0049, 3.884522], [-0.276221, 0.0, 6.133432], [3.038221, 2.762, 6.133432], [0.0, 0.0, 0.0], [2.762, 2.762, 0.0], [0.0, 0.0, 4.088954], [2.762, 2.762, 4.088954], [2.762, 0.0, 2.044477], [0.0, 2.762, 2.044477], [2.762, 0.0, 6.133432], [0.0, 2.762, 6.133432]]}, "structure_after_relaxing_A": {"symbols": ["O", "O", "O", "O", "O", "O", "O", "O", "O", "O", "O", "O", "Sn", "Ti", "Ti", "Sn", "Ba", "Sr", "Ba", "Sr"], "cell": [[5.524, 0.0, 0.0], [0.0, 5.524, 0.0], [2.6e-05, -1.4e-05, 8.231654]], "positions": [[1.532362, 1.299982, 8.231903], [4.271238, 1.572369, 0.000191], [1.252788, 3.951617, 8.231464], [3.991665, 4.224004, -0.000248], [6e-06, -0.000168, 2.098473], [2.762052, 2.762104, 2.017401], [1.189208, 1.509661, 4.115611], [4.061657, 1.229152, 4.115632], [1.462369, 4.294834, 4.116022], [4.334819, 4.014325, 4.116043], [5.524021, 0.000154, 6.133181], [2.761974, 2.761882, 6.214254], [0.0, 0.0, -0.0], [2.762, 2.762, -0.0], [1.3e-05, -7e-06, 4.115827], [2.762013, 2.761993, 4.115827], [2.76203, -2e-05, 2.057838], [-2e-06, 2.761928, 2.057846], [2.761997, 6e-06, 6.173816], [2.8e-05, 2.762058, 6.173808]]}}], "superlattice": {"thicknesses_A": {"Ba₀.₅Sr₀.₅Sn₀.₅Ti₀.₅O₃": 22.6, "CaZr₀.₇₅Hf₀.₂₅O₃": 26.5}, "atoms_held": [1, 3, 6, 8, 11, 14, 17, 20, 23, 26, 29, 31, 34, 36, 39, 42, 45, 48, 51, 53, 56, 59, 63, 66, 70, 73, 76, 79, 82, 85, 89, 92, 95, 98, 102, 105, 108, 111, 115, 118], "structure_before_relaxing_A": {"symbols": ["O", "O", "O", "O", "O", "O", "O", "O", "O", "O", "O", "O", "O", "O", "O", "O", "O", "O", "O", "O", "O", "O", "O", "O", "O", "O", "O", "O", "O", "O", "O", "O", "O", "Sn", "Sn", "Sn", "Ti", "Ti", "Ti", "Ti", "Ti", "Sn", "Sn", "Sn", "Ba", "Ba", "Ba", "Sr", "Sr", "Sr", "Ba", "Ba", "Sr", "Sr", "Sr", "O", "O", "O", "O", "O", "O", "O", "O", "O", "O", "O", "O", "O", "O", "O", "O", "O", "O", "O", "O", "O", "O", "O", "O", "O", "O", "O", "O", "O", "O", "O", "O", "O", "O", "O", "O", "O", "O", "O", "Zr", "Zr", "Zr", "Zr", "Zr", "Zr", "Zr", "Zr", "Zr", "Zr", "Hf", "Hf", "Hf", "Ca", "Ca", "Ca", "Ca", "Ca", "Ca", "Ca", "Ca", "Ca", "Ca", "Ca", "Ca", "Ca"], "cell": [[5.524, 0.0, 0.0], [0.0, 5.524, 0.0], [0.009253, 0.016848, 49.101412]], "positions": [[1.532336, 1.299996, 0.000249], [1.532362, 1.299982, 8.231903], [1.532388, 1.299968, 16.463557], [4.271264, 1.572355, 8.231845], [4.27129, 1.572341, 16.463499], [1.262015, 3.96848, 49.101222], [1.252788, 3.951617, 8.231464], [1.252814, 3.951603, 16.463118], [3.991691, 4.22399, 8.231406], [3.991717, 4.223976, 16.46306], [5.524006, 5.523832, 2.098473], [5.524032, 5.523818, 10.330127], [5.524058, 5.523804, 18.561781], [2.762052, 2.762104, 2.017401], [2.762078, 2.76209, 10.249055], [2.762104, 2.762076, 18.480709], [1.189208, 1.509661, 4.115611], [1.189234, 1.509647, 12.347265], [1.18926, 1.509633, 20.578919], [4.061657, 1.229152, 4.115632], [4.061683, 1.229138, 12.347286], [4.061709, 1.229124, 20.57894], [1.462369, 4.294834, 4.116022], [1.462395, 4.29482, 12.347676], [1.462421, 4.294806, 20.57933], [4.334819, 4.014325, 4.116043], [4.334845, 4.014311, 12.347697], [4.334871, 4.014297, 20.579351], [5.524021, 5.524154, 6.133181], [5.524047, 5.52414, 14.364835], [2.761974, 2.761882, 6.214254], [2.762, 2.761868, 14.445908], [2.762026, 2.761854, 22.677562], [-0.0, 0.0, -0.0], [5.524026, 5.523986, 8.231654], [5.524052, 5.523972, 16.463308], [2.762026, 2.761986, 8.231654], [2.762052, 2.761972, 16.463308], [5.524013, 5.523993, 4.115827], [5.524039, 5.523979, 12.347481], [5.524065, 5.523965, 20.579135], [2.762013, 2.761993, 4.115827], [2.762039, 2.761979, 12.347481], [2.762065, 2.761965, 20.579135], [2.76203, 5.52398, 2.057838], [2.762056, 5.523966, 10.289492], [2.762082, 5.523952, 18.521146], [5.523998, 2.761928, 2.057846], [5.524024, 2.761914, 10.2895], [5.52405, 2.7619, 18.521154], [2.761997, 5.524006, 6.173816], [2.762023, 5.523992, 14.40547], [5.524028, 2.762058, 6.173808], [5.524054, 2.762044, 14.405462], [5.52408, 2.76203, 22.637116], [1.057011, 1.703882, 24.210933], [1.059836, 1.709077, 32.353814], [1.062661, 1.714274, 40.496695], [3.818554, 1.061556, 25.132834], [3.821379, 1.066752, 33.275715], [3.824204, 1.071948, 41.418596], [3.817776, 1.060296, 0.460065], [1.707002, 4.464964, 24.212704], [1.709827, 4.47016, 32.355585], [1.712652, 4.475356, 40.498466], [4.468545, 3.822639, 25.134605], [4.47137, 3.827835, 33.277486], [4.474195, 3.833031, 41.420367], [4.467767, 3.821379, 0.461836], [0.566987, 0.211258, 26.709127], [0.569812, 0.216454, 34.852008], [0.572637, 0.22165, 42.994889], [2.202302, 2.969344, 26.720105], [2.205127, 2.97454, 34.862986], [2.207952, 2.979736, 43.005867], [1.073901, 1.700799, 29.198411], [1.076726, 1.705996, 37.341292], [1.079551, 1.711192, 45.484173], [3.823425, 1.076614, 28.291022], [3.82625, 1.081809, 36.433903], [3.829075, 1.087005, 44.576784], [1.704956, 4.455104, 29.197397], [1.707781, 4.4603, 37.340278], [1.710606, 4.465495, 45.483159], [4.45448, 3.830917, 28.290008], [4.457305, 3.836114, 36.432889], [4.46013, 3.84131, 44.57577], [4.958569, 5.315264, 22.636411], [4.961394, 5.32046, 30.779292], [4.964219, 5.325656, 38.922173], [4.967044, 5.330852, 47.065054], [3.32608, 2.562372, 30.768314], [3.328905, 2.567568, 38.911195], [3.33173, 2.572764, 47.054076], [5.524778, 5.52526, 24.672769], [5.527603, 5.530456, 32.81565], [5.530428, 5.535652, 40.958531], [2.762778, 2.76326, 24.672769], [2.765603, 2.768456, 32.81565], [2.768428, 2.773652, 40.958531], [2.762, 2.762, -0.0], [5.526191, 5.527859, 28.74421], [5.529016, 5.533054, 36.887091], [5.531841, 5.53825, 45.029972], [2.764191, 2.765858, 28.74421], [2.767016, 2.771054, 36.887091], [2.769841, 2.77625, 45.029972], [2.823538, 5.263651, 26.717214], [2.826363, 5.268846, 34.860095], [2.829188, 5.274042, 43.002976], [5.465942, 2.50331, 26.716278], [5.468767, 2.508506, 34.859159], [5.471592, 2.513702, 43.00204], [2.702018, 0.262871, 22.628324], [2.704843, 0.268067, 30.771205], [2.707668, 0.273263, 38.914086], [2.710493, 0.278459, 47.056967], [0.062439, 3.028406, 30.772141], [0.065264, 3.033602, 38.915022], [0.068089, 3.038798, 47.057903]]}, "structure_after_relaxing_A": {"symbols": ["O", "O", "O", "O", "O", "O", "O", "O", "O", "O", "O", "O", "O", "O", "O", "O", "O", "O", "O", "O", "O", "O", "O", "O", "O", "O", "O", "O", "O", "O", "O", "O", "O", "Sn", "Sn", "Sn", "Ti", "Ti", "Ti", "Ti", "Ti", "Sn", "Sn", "Sn", "Ba", "Ba", "Ba", "Sr", "Sr", "Sr", "Ba", "Ba", "Sr", "Sr", "Sr", "O", "O", "O", "O", "O", "O", "O", "O", "O", "O", "O", "O", "O", "O", "O", "O", "O", "O", "O", "O", "O", "O", "O", "O", "O", "O", "O", "O", "O", "O", "O", "O", "O", "O", "O", "O", "O", "O", "O", "Zr", "Zr", "Zr", "Zr", "Zr", "Zr", "Zr", "Zr", "Zr", "Zr", "Hf", "Hf", "Hf", "Ca", "Ca", "Ca", "Ca", "Ca", "Ca", "Ca", "Ca", "Ca", "Ca", "Ca", "Ca", "Ca"], "cell": [[5.524, 0.0, 0.0], [0.0, 5.524, 0.0], [0.009253, 0.016848, 49.101412]], "positions": [[1.071497, 1.672732, -0.321572], [1.532362, 1.299982, 8.231903], [1.514444, 1.308123, 16.42901], [4.271264, 1.572355, 8.231845], [4.242133, 1.551982, 16.497635], [1.68059, 4.478485, 48.711204], [1.252788, 3.951617, 8.231464], [1.253437, 3.955955, 16.412604], [3.991691, 4.22399, 8.231406], [4.000649, 4.199549, 16.484802], [5.642516, 5.580169, 2.106841], [5.524032, 5.523818, 10.330127], [5.605635, 5.518223, 18.555447], [2.569178, 2.742346, 2.06641], [2.762078, 2.76209, 10.249055], [2.6372, 2.784168, 18.489585], [1.305419, 1.364121, 4.226334], [1.189234, 1.509647, 12.347265], [1.177339, 1.539663, 20.677147], [4.17131, 1.342524, 4.093159], [4.061683, 1.229138, 12.347286], [4.014076, 1.187927, 20.461397], [1.313118, 4.143675, 4.199522], [1.462395, 4.29482, 12.347676], [1.572689, 4.404155, 20.854296], [4.198819, 4.126921, 4.065501], [4.334845, 4.014311, 12.347697], [4.412333, 3.969671, 20.41719], [5.484927, 5.507185, 6.147091], [5.524047, 5.52414, 14.364835], [2.796111, 2.762019, 6.229362], [2.762, 2.761868, 14.445908], [3.034681, 2.581021, 22.612042], [-0.018015, 0.004668, -0.061668], [5.524026, 5.523986, 8.231654], [5.519386, 5.519171, 16.468987], [2.762026, 2.761986, 8.231654], [2.737489, 2.762243, 16.452308], [5.533925, 5.512003, 4.12276], [5.524039, 5.523979, 12.347481], [5.488989, 5.55373, 20.617966], [2.745889, 2.747317, 4.145557], [2.762039, 2.761979, 12.347481], [2.775082, 2.796131, 20.576624], [2.774376, 5.48036, 2.124373], [2.762056, 5.523966, 10.289492], [2.756826, 5.519381, 18.51627], [5.52256, 2.698782, 2.197603], [5.524024, 2.761914, 10.2895], [5.513206, 2.737953, 18.47106], [2.75813, 5.516819, 6.178211], [2.762023, 5.523992, 14.40547], [5.517166, 2.757975, 6.19291], [5.524054, 2.762044, 14.405462], [5.556137, 2.897436, 22.507901], [0.951634, 1.82933, 24.461936], [1.059836, 1.709077, 32.353814], [1.06946, 1.712347, 40.476781], [3.830157, 1.10179, 25.065555], [3.821379, 1.066752, 33.275715], [3.835013, 1.086816, 41.420211], [3.818037, 1.038009, 0.093991], [1.790632, 4.577749, 24.216419], [1.709827, 4.47016, 32.355585], [1.707915, 4.47401, 40.480094], [4.448563, 3.876402, 25.085783], [4.47137, 3.827835, 33.277486], [4.467242, 3.846274, 41.416792], [4.530171, 3.797635, 0.2415], [0.567947, 0.188207, 26.71399], [0.569812, 0.216454, 34.852008], [0.593707, 0.240335, 42.973774], [2.216868, 3.009963, 26.734312], [2.205127, 2.97454, 34.862986], [2.188808, 2.989955, 42.977916], [1.097179, 1.694989, 29.202697], [1.076726, 1.705996, 37.341292], [1.054404, 1.760115, 45.466077], [3.836435, 1.091641, 28.270265], [3.82625, 1.081809, 36.433903], [3.849396, 1.118085, 44.566872], [1.700442, 4.45052, 29.222954], [1.707781, 4.4603, 37.340278], [1.767957, 4.528358, 45.415546], [4.46806, 3.836538, 28.286776], [4.457305, 3.836114, 36.432889], [4.4512, 3.873456, 44.542719], [5.16404, 5.512897, 22.556242], [4.957195, 5.325536, 30.779853], [4.964219, 5.325656, 38.922173], [5.044436, 5.335806, 47.021531], [3.338903, 2.564395, 30.771231], [3.328905, 2.567568, 38.911195], [3.269458, 2.635441, 47.002434], [5.577607, 5.534324, 24.687], [5.527603, 5.530456, 32.81565], [5.534926, 5.540261, 40.949303], [2.724913, 2.777536, 24.708967], [2.765603, 2.768456, 32.81565], [2.766947, 2.778555, 40.944539], [2.808411, 2.784113, -0.079082], [5.530864, 5.535568, 28.750018], [5.529016, 5.533054, 36.887091], [5.5616, 5.544574, 44.996172], [2.779571, 2.781908, 28.754346], [2.767016, 2.771054, 36.887091], [2.750888, 2.791321, 44.97674], [2.850445, 5.294809, 26.681645], [2.826363, 5.268846, 34.860095], [2.847855, 5.282129, 43.003059], [5.473696, 2.514341, 26.675789], [5.468767, 2.508506, 34.859159], [5.455186, 2.517239, 42.990706], [2.803836, 0.176955, 22.479209], [2.701924, 0.275505, 30.776351], [2.707668, 0.273263, 38.914086], [2.761573, 0.271732, 47.051268], [0.075502, 3.034351, 30.76638], [0.065264, 3.033602, 38.915022], [0.037735, 3.012188, 47.102216]]}}, "run_times": ["r²SCAN relaxation of a strained layer in the DFT code, 4 runs (20 atoms): 52 to 124 s each on 16 vCPUs (AMD EPYC, Intel Xeon).", "r²SCAN bands and permittivity of a strained layer in the DFT code, 2 runs (20 atoms): 101 to 238 s each on 16 vCPUs (AMD EPYC, Intel Xeon).", "r²SCAN, HSE06, dielectric-dependent hybrid and spin–orbit levels of a strained layer in the DFT code, 2 runs (20 atoms): 166 to 228 s each on 16 vCPUs (Intel Xeon).", "r²SCAN relaxation of the superlattice (120 atoms): 305 s on 16 vCPUs (Intel Xeon)."]}